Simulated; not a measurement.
{"formula": "NaAg2HfF8", "space_group": "P2/m", "property": "relaxed structure and formation energy", "method": {"name": "r²SCAN+rVV10", "program": "dft", "known_error": "On layered crystals in our tests, it missed measured formation enthalpies by 0.08 eV per atom and volumes by 1.9% on average; but in 131 F-rich crystals, r²SCAN+rVV10, mostly without a U, made every volume smaller than the measured one, by 6% on average. Its competing phases and elements may have used any of our builds. Put on one zero, their energies agreed within 0.13 meV per atom in nine of ten, but about one magnetic run in fifty ended in another state."}, "notes": ["A learned potential took the relaxation's first steps, and DFT finished it. No distortion of lower symmetry was looked for, except any that an order of spins or orbitals brings, so the crystal may be unstable against one.", "The values with spin–orbit coupling rest on a further run, with no atom moved and the spins started along c. All the others leave it out.", "The hull is built from a list of measured and predicted phases of these elements, in the same method. Most of those were relaxed by a learned potential and then loosely by DFT, which in a few left the potential's cell as it was.", "In our tests the cohesive energies of 22 transition metals missed by 0.4 eV per atom on average, and a compound carries its elements' errors in proportion.", "A label such as F1 counts that element's sites, in the structure's order.", "The formation energy is relative to bcc Na, fcc Ag, hcp Hf and F₂ molecules.", "Our list of phases has no other structure of this formula, so none was compared.", "Its gap is called direct or indirect in the zone of the magnetic cell, which is twice as large as the crystal's primitive cell and folds its bands.", "Without a U, the gap in r²SCAN+rVV10 of a compound with moments on an open d shell can be several times too narrow.", "r²SCAN+rVV10 can choose the wrong magnetic order, or give one to a crystal that really has none."], "caution": "Some of these results are doubtful; see the notes after them.", "structure": {"cell": {"a": 4.916, "b": 7.025, "c": 5.235, "beta": 95.62}, "sites": [["Na", "1a", 0, 0, 0], ["Ag", "2l", 0.5, 0.245, 0.5], ["Hf", "1b", 0, 0.5, 0], ["F", "2m", 0.3685, 0, 0.2696], ["F", "2n", 0.3524, 0.5, 0.2384], ["F", "4o", 0.1319, 0.2907, 0.7875]], "relaxed_in": "r²SCAN+rVV10", "before_relaxation": {"source": "a calculated one from the Alexandria database", "space_group": "P2/m", "cell": {"a": 5.096, "b": 7.15, "c": 5.467, "beta": 95.1}, "sites": [["Na", "1a", 0, 0, 0], ["Ag", "2l", 0.5, 0.2448, 0.5], ["Hf", "1b", 0, 0.5, 0], ["F", "2m", 0.3056, 0, 0.3184], ["F", "2n", 0.2792, 0.5, 0.2941], ["F", "4o", 0.1902, 0.295, 0.8411]]}}, "values": {"formation_energy_eV_per_atom": -2.697, "energy_above_hull_meV_per_atom": 94, "cohesive_energy_eV_per_atom": 4.47, "band_gap_eV": 0.54, "gap_is_direct": true, "least_direct_gap_eV": 0.54, "density_g_per_cm3": 5.25, "volume_Å3_per_atom": 15.0, "magnetic_order": "antiferromagnetic", "kind_of_order_is_decided_in_this_method": true, "net_moment_μB_per_formula_unit": 0.0, "formation_energy_with_spin_orbit_eV_per_atom": -2.696, "band_gap_with_spin_orbit_eV": 0.53, "dimensions_of_bonding": 3, "is_polar": false, "nearest_neighbours_Å": {"Hf–F": 1.99, "Ag–F": 2.16, "Na–F": 2.18}, "neighbours": {"Na": "6 F (2 at 2.18 and 4 at 2.44 Å)", "Ag": "6 F (2 at 2.16, 2 at 2.33 and 2 at 2.49 Å) [AgF₆ octahedron, uneven bonds, angles 75 to 104°]", "Hf": "6 F (4 at 1.99 and 2 at 2.03 Å) [HfF₆ octahedron, angles 85 to 95°]", "F1": "2 Ag at 2.16 Å and 1 Na at 2.18 Å", "F2": "1 Hf at 2.03 Å and 2 Ag at 2.33 Å", "F3": "1 Hf at 1.99 Å, 1 Na at 2.44 Å and 1 Ag at 2.49 Å"}, "shortest_distances_of_other_pairs_Å": {"Ag–Ag": 3.44, "Na–Hf": 3.51, "Na–Ag": 3.82, "Ag–Hf": 3.85}, "lowest_mixture_of_other_formulas": [{"formula": "Na7Hf6F31", "space_group": "R3", "share_of_atoms": 0.524, "formation_energy_eV_per_atom": -3.835, "structure_is_by_analogy": true}, {"formula": "Ag3F4", "space_group": "I-42d", "share_of_atoms": 0.208, "formation_energy_eV_per_atom": -1.259, "structure_is_by_analogy": true}, {"formula": "AgF2", "space_group": "Pbca", "share_of_atoms": 0.161, "formation_energy_eV_per_atom": -1.343, "structure_is_from": "the Materials Project"}, {"formula": "Ag2HfF6", "space_group": "C2/c", "share_of_atoms": 0.107, "formation_energy_eV_per_atom": -2.841, "structure_is_by_analogy": true}], "energy_above_that_mixture_meV_per_atom": 94}, "notes_on_the_results": {"notes": ["The crystal's relaxation moved far from the starting structure.", "Through its 6 F, Na shares edges with 2 Hf, and corners with 8 Ag. Through its 6 F, Ag shares edges with 2 Ag, and corners with 4 Na and 4 Hf. Through its 6 F, Hf shares edges with 2 Na, and corners with 8 Ag."]}, "run_times": {"relaxation_and_ground_state": ["The learned potential PET-MAD, first guess at the structure, which DFT may not use (12 atoms): 14 s on 4 vCPUs (Intel Xeon).", "r²SCAN+rVV10 single point, 6 runs (12 atoms): from 9 s (72 k-points, light settings) to 27 s (72 k-points, spin-polarised, light settings) on 4 vCPUs (Intel Xeon), summing to 1.7 min.", "r²SCAN+rVV10 single point, 22 runs (spin-polarised): from 6 s (12 atoms, 96 k-points, light settings) to 34 s (24 atoms, 48 k-points, light settings) on 16 vCPUs, summing to 4.9 min.", "r²SCAN+rVV10 relaxation, 7 runs (spin-polarised): from 16 s (24 atoms, 48 k-points, 2 steps) to 2.2 min (24 atoms, 48 k-points, 12 steps) on 16 vCPUs (Intel Xeon), summing to 4.8 min.", "r²SCAN+rVV10 single point with band energies, 3 runs (24 atoms, spin-polarised): from 10 s (32 k-points, bands at 13 k-points) to 75 s (128 k-points, bands at 48 k-points) on 16 vCPUs (Intel Xeon), summing to 2.4 min.", "r²SCAN+rVV10+SOC single point with band energies (24 atoms, 32 k-points, bands at 13 k-points): 59 s on 16 vCPUs (Intel Xeon).", "Together these used 3.6 vCPU-hours."]}}